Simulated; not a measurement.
{"formula": "Ba3W2O9", "space_group": "R-3m", "property": "Seebeck coefficient against doping and temperature", "of": {"carriers": "electrons"}, "method": {"name": "Boltzmann equation at a constant relaxation time, on r²SCAN's bands with spin–orbit coupling", "program": "The DFT code and BoltzTraP2 26.3.1", "known_error": "In our only tests with gaps over 1 eV in r²SCAN, on three oxides and TiCoSb, whose gaps reach 2.2 eV, it fell short of all 14 measured coefficients, typically by a third."}, "notes": ["BoltzTraP2 interpolated the bands from 113 k-points that symmetry leaves distinct, and misses further points near the edges by about 1 meV.", "Each mass is that of one parabolic band with as many electrons and the same conductivity or Seebeck coefficient.", "The values without an axis are for grains of all orientations side by side.", "While one sign of carrier conducts, the coefficient depends on how the relaxation time changes with energy, and not on its length. The second set of values has scattering in proportion to the density of states, which in doped crystals missed measurements by more, nearly always falling short, and sometimes had the wrong sign.", "Doping only moves the Fermi level in the static crystal's bands, which is crude at 10²¹ per cm³. Phonon drag and polarons are left out, and whether the crystal can be so doped or so heated isn't calculated.", "The remaining notes are on the crystal's structure and ground state.", "In a wide-gap oxide of Ti, V, Nb, Ta, Mo or W, the gap in r²SCAN is typically 0 to 15% below the measured edge of absorption, by our tests."], "caution": "Some of these results are doubtful; see the notes after them.", "values": {"net_doping_per_cm3": [1e+18, 1e+19, 1e+20, 1e+21], "seebeck_coefficient_microvolt_per_K": {"300 K": [-521, -326, -151, -40], "600 K": [-628, -430, -240, -98], "900 K": [-700, -502, -309, -148]}, "seebeck_coefficient_with_scattering_by_density_of_states_microvolt_per_K": {"300 K": [-453, -258, -89, 1], "600 K": [-550, -353, -165, -22], "900 K": [-614, -416, -222, -60]}, "seebeck_coefficient_by_axis_microvolt_per_K": {"a": {"300 K": [-525, -329, -155, -42], "600 K": [-633, -435, -246, -102], "900 K": [-706, -508, -314, -153]}, "c": {"300 K": [-502, -306, -126, -16], "600 K": [-588, -391, -199, -45], "900 K": [-644, -446, -251, -80]}}, "conductivity_over_relaxation_time_1e18_per_ohm_m_s": {"300 K": [0.022, 0.22, 2.0, 13], "600 K": [0.017, 0.17, 1.6, 11], "900 K": [0.014, 0.13, 1.3, 10]}, "conductivity_over_relaxation_time_by_axis_1e18_per_ohm_m_s": {"a": {"300 K": [0.029, 0.28, 2.7, 17], "600 K": [0.023, 0.23, 2.2, 16], "900 K": [0.018, 0.18, 1.8, 14]}, "c": {"300 K": [0.01, 0.1, 0.84, 2.9], "600 K": [0.0063, 0.062, 0.55, 2.5], "900 K": [0.0039, 0.039, 0.36, 2.0]}}, "fermi_level_above_the_conduction_band_bottom_eV": {"300 K": [-0.09, -0.03, 0.05, 0.21], "600 K": [-0.25, -0.13, 0.0, 0.18], "900 K": [-0.44, -0.26, -0.08, 0.15]}, "conductivity_mass_in_electron_masses": {"300 K": [1.3, 1.3, 1.4, 2.2], "600 K": [1.6, 1.6, 1.7, 2.5], "900 K": [2.1, 2.1, 2.2, 2.8]}, "seebeck_mass_in_electron_masses": {"300 K": [1.2, 1.2, 1.3, 1.3], "600 K": [1.4, 1.4, 1.5, 1.8], "900 K": [1.7, 1.7, 1.7, 2.0]}, "highest_power_factor_over_relaxation_time_1e10_W_per_m_K2_s": {"300 K": 4.7, "600 K": 12, "900 K": 22}, "doping_at_that_power_factor_per_cm3": {"300 K": 1e+20, "600 K": 4e+20, "900 K": 1e+21}, "seebeck_coefficient_at_that_power_factor_microvolt_per_K": {"300 K": -130, "600 K": -146, "900 K": -148}, "gap_of_these_bands_eV": 3.09}, "structure": {"cell": {"a": 5.742, "c": 20.9}, "sites": [["Ba", "3a", 0, 0, 0], ["Ba", "6c", 0, 0, 0.2122], ["W", "6c", 0, 0, 0.3944], ["O", "9e", 0.5, 0, 0], ["O", "18h", 0.1584, 0.8416, 0.5624]], "relaxed_in": "r²SCAN", "starting_structure": "a calculated one from the Open Quantum Materials Database"}, "ground_state": {"method": "r²SCAN", "program": "dft", "energy_above_hull_meV_per_atom": 0, "magnetic_order": "none"}, "notes_on_the_results": {"notes": ["The bands have a gap of 3.09 eV, against a gap of 3.16 eV without spin–orbit coupling.", "Within 0.3 eV of their bottom, the conduction bands have minima at Γ (one valley).", "The highest power factor is sought among the dopings of 10¹⁷ to 10²¹ per cm³ that give the coefficient the carriers' own sign, and leave the Fermi level within 0.5 eV of the gap. At 900 K it is still rising at one of those limits."]}, "run_times": {"this_property": ["r²SCAN+SOC single point with band energies, 2 runs (14 atoms, 4×4×4 k-mesh): 13 s (bands at 28 k-points) and 31 s (bands at 113 k-points) on 16 vCPUs (AMD EPYC).", "BoltzTraP2, band interpolation and Boltzmann transport (14 atoms, 13 bands, 113 irreducible k-points): 6 s on 4 vCPUs (AMD EPYC).", "BoltzTraP2, band interpolation and search for valleys (14 atoms, 13 bands, 113 irreducible k-points): 3 s on 4 vCPUs (AMD EPYC).", "Together these used 12 vCPU-minutes."]}}